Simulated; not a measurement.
{"formula": "C9H15N3O6S", "space_group": "P-1", "property": "effective masses", "method": {"name": "r²SCAN+rVV10 without spin–orbit coupling or phonons, as the bare bands' conductivity masses, averaged over each edge's carriers at 300 K", "program": "The DFT code and BoltzTraP2 26.3.1"}, "notes": ["A carrier's mass is the harmonic mean over directions.", "The distance to the next band is the least at one k-point, among the states within 0.1 eV of the edge.", "Values are capped at 50 mₑ. A heavier mass is only rough, and the interpolation's noise can make it far too light.", "Coordinates of k are in the reciprocal axes of the conventional cell.", "The remaining notes are on the crystal's structure and ground state.", "In a crystal of molecules, the gap in r²SCAN+rVV10 was typically 35 to 45% narrower than by G₀W₀ in our tests."], "structure": {"cell": {"a": 5.542, "b": 10.569, "c": 11.091, "alpha": 67.17, "beta": 79.54, "gamma": 82.86}, "sites": [["C", "2i", 0.0162, 0.3368, 0.4233], ["C", "2i", 0.0444, 0.5546, 0.1844], ["C", "2i", 0.1233, 0.5466, 0.7894], ["C", "2i", 0.1702, 0.8586, 0.7112], ["C", "2i", 0.1787, 0.4352, 0.3983], ["C", "2i", 0.1892, 0.5464, 0.2763], ["C", "2i", 0.285, 0.7674, 0.6329], ["C", "2i", 0.2991, 0.8455, 0.4836], ["C", "2i", 0.36, 0.6601, 0.2443], ["H", "2i", 0.0566, 0.6387, 0.0893], ["H", "2i", 0.004, 0.162, 0.8423], ["H", "2i", 0.2094, 0.0537, 0.1637], ["H", "2i", 0.2226, 0.0492, 0.8049], ["H", "2i", 0.2328, 0.0951, 0.935], ["H", "2i", 0.2929, 0.4285, 0.4705], ["H", "2i", 0.3142, 0.9557, 0.4529], ["H", "2i", 0.2923, 0.2112, 0.7782], ["H", "2i", 0.2801, 0.2544, 0.1534], ["H", "2i", 0.3407, 0.9357, 0.1146], ["H", "2i", 0.3226, 0.3933, 0.0071], ["H", "2i", 0.4503, 0.8033, 0.4296], ["H", "2i", 0.4683, 0.729, 0.6581], ["H", "2i", 0.4667, 0.6534, 0.8898], ["H", "2i", 0.4954, 0.2464, 0.0293], ["O", "2i", 0.0615, 0.1343, 0.2639], ["O", "2i", 0.2571, 0.5487, 0.8691], ["O", "2i", 0.3123, 0.0355, 0.0892], ["O", "2i", 0.3308, 0.7658, 0.141], ["O", "2i", 0.3167, 0.9203, 0.7383], ["O", "2i", 0.5153, 0.6435, 0.3186], ["N", "2i", 0.1347, 0.6509, 0.6657], ["N", "2i", 0.1868, 0.1293, 0.8396], ["N", "2i", 0.4065, 0.3101, 0.0758], ["S", "2i", 0.0142, 0.8165, 0.4409]], "relaxed_in": "r²SCAN+rVV10", "starting_structure": "a measured one from the Crystallography Open Database"}, "values": {"electron_mass_mₑ": 3.6, "electron_masses_by_direction_mₑ": {"at 2° from a": 1.3, "at 9° from [1−1−1]": 16, "at 9° from [01−1]": 38}, "electron_density_of_states_mass_mₑ": 4.3, "effective_density_of_conduction_states_at_300_K_per_cm3": 2.2e+20, "conduction_bottom_at": "zone-boundary point k = (0.5, 0.5, 0.5)", "distance_to_the_next_conduction_band_eV": 0.04, "hole_mass_mₑ": 8.0, "hole_masses_by_direction_mₑ": {"along c": 2.8, "at 6° from the normal to the bc plane": "over 50", "at 3° from the normal to the ac plane": "over 50"}, "hole_density_of_states_mass_mₑ": 9.6, "effective_density_of_valence_states_at_300_K_per_cm3": 7.5e+20, "valence_top_at": "zone-boundary point k = (0, 0.5, 0.5)", "distance_to_the_next_valence_band_eV": 0.06}, "ground_state": {"method": "r²SCAN+rVV10", "program": "dft", "energy_above_hull_meV_per_atom": 113, "magnetic_order": "none"}, "notes_on_the_results": {"notes": ["Holes, whose edge lies at the zone-boundary point k = (0, 0.5, 0.5): 2.75 mₑ along c, 120 at 6° from the normal to the bc plane and 190 at 3° from the normal to the ac plane, with a harmonic mean of 7.96. Their density-of-states mass, with all bands and valleys, is 9.65 mₑ. At the edge's own wavevector, the next band lies 0.32 eV lower. Among the states within 0.1 eV of the edge, that vertical distance falls to about 0.06 eV.", "The remaining notes are on the crystal's structure and ground state.", "Its volume ends 6% smaller than in the measured structure from which it began. The calculation leaves out thermal and zero-point expansion."], "on_the_method": {"known_error": "We have no test on crystals of molecules or on bands as narrow as its electrons' and holes', whose masses depend strongly on the functional, and whose real carriers often hop as small polarons."}}, "run_times": {"this_property": ["r²SCAN+rVV10 single point with band energies, 5 runs (68 atoms, 16 k-points): from 25 s (bands at 56 k-points) to 2.8 min (bands at 320 k-points) on 16 vCPUs (Intel Xeon), summing to 6.2 min.", "BoltzTraP2, band interpolation and Boltzmann transport (68 atoms, 4 bands, 365 irreducible k-points): 4 s on 4 vCPUs (Intel Xeon).", "Together these used 1.7 vCPU-hours."]}}